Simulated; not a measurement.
{"property": "hyperfine couplings of a paramagnetic defect, as ESR and ENDOR would see them", "host": "wurtzite AlN", "formula": "AlN", "defect": "Si on a site of Al", "symbol": "Si_Al", "charge": 0, "spin_S": "1/2", "method": "Every coupling is calculated by DFT, and not measured, in the plane-wave PAW program VASP 6.6.1 (a patched build), with the tensors as in Szász, Hornos, Marsman and Gali (Phys. Rev. B 88, 075202). Each is under its method's name: the screened hybrid HSE06; DD-PBE0, an unscreened hybrid with a share of 1/ε∞ = 0.236 of exact exchange (with ε∞ from r²SCAN in our DFT code); the meta-GGA r²SCAN; or the GGA PBEsol. With less exact exchange a trapped carrier tends to spread further. The cell has 160 sites, on r²SCAN's lattice from our DFT code, with the Γ point alone, a cutoff of 400 eV and the PAW files Al_GW, N and Si_GW. The starting structure and the spin came from an earlier search over sites, shapes and spins, in r²SCAN and HSE06 in our DFT code. HSE06 relaxed it at that spin, aiming at forces under 0.05 eV/Å. Each method was then made self-consistent at that one structure and spin, from HSE06's orbitals. To show the one k-point's error, which is probably smaller in the hybrids, PBEsol was also run on a 2×2×2 Monkhorst–Pack mesh. The contact term includes VASP's perturbative term for the core's polarisation at N, which VASP finds with a GGA's potential in every method. It leaves out the frozen core's polarisation at Al and Si. The calculation is scalar-relativistic, with no spin–orbit coupling, and so has no g shift and no orbital term. It has no vibrations either. Nuclear spins, moments and abundances are from EasySpin's table, after Stone (IAEA INDC(NDS)-0658 and 0650).", "lab_check": "For nuclei other than transition-metal guests' own, the method passed its check against 73 measured couplings of 45 centres: HSE06's median error in a coupling's size was 7%, with 65 within 30%. DD-PBE0's was 7%, r²SCAN's 10% and PBEsol's 19%. HSE06's median error in 16 measured quadrupole couplings' sizes was 8%, and 58 of 71 centres had the point group of their source's model. Signs weren't checked, and many of the measured values were read from abstracts or from others' tables. Another 8 measured centres have no finished calculation.", "known_error": "In tests in HSE06 on a few centres, the largest coupling of the atom with the most spin changed by up to 7% in a cell twice as large (5 centres, in SiC, AlN, Si₃N₄ and HfO₂), by up to 3% with a higher cutoff and finer grids (9 centres), and by under 1% when relaxed further (10). In the first two of those tests, weaker couplings changed by up to 11% and 6%. All of those were at the Γ point. For five more centres in smaller cells of InGaZnO₄, In₂O₃ and ZnO, three of them at a mean-value point, the higher cutoff and finer grids changed none by over 4%. In narrower gaps the spin reaches further, and the errors are larger: for Se⁺ in Si, in PBEsol, 512 sites on a mesh changed the nearest Si's coupling by about 20%, and a weaker one by over a factor of two. Each PAW file was tested on a few small radicals or free ions, against all-electron X2C in PySCF in the same functional, with the coupling's operator by our own code. Each isotope below has VASP's error in a for the worst test with s-like spin, and for the worst with pure p or d spin, whose a comes from polarisation alone, where there was such a test. Those errors are percentages of the all-electron HSE06 value, and a positive one lies on the side away from zero. With p or d spin, much of r²SCAN's and PBEsol's difference from HSE06 in a is this error in the core's treatment, so b and the atoms' spins compare the functionals more fairly. The field gradients weren't tested in that way. Quadrupole couplings of B, Zn, Ga, Ge and In may be somewhat off. Searching 61 defects again, with three times the random moves, found a lower state at 7 of their 183 stable charges (4%).", "definitions": "Couplings are for H = S·A·I, with the state's whole spin S, and include the sign of the isotope's magnetic moment. The isotropic part a is the contact term. The axial part b is half of the dipolar principal value of largest size, so an axial tensor has a + 2b along its axis and a − b across it. At g = 2, 28.0 MHz splits a line by 1 mT. Vzz is the electric field gradient's principal value of largest size, and η is |Vxx − Vyy|/|Vzz|. In the methods other than HSE06, b and Vzz are from the principal values whose axes lie nearest to HSE06's. An atom's spin is the net spin, in electrons, of all the space that is nearer to it than to any other atom, so a vacancy's is shared among its neighbours. The parts by angular momentum are those within its PAW sphere, which misses much of a diffuse orbital and can take in some of a neighbour's. Places are in Å from the defect's middle. They and the axes are in the Cartesian frame of the primitive cell below. A small v is a vacancy.", "notes": ["In the search this charge was never the lowest, at any Fermi level in the gap, so it would be seen only out of equilibrium, as after light or irradiation.", "The quadrupole coupling of Al may be somewhat too small, through its PAW file."], "structure_in_HSE06": {"in_words": "One Si lies on a 4-fold site of Al, with 4 N at 1.80 to 1.89 Å.", "atoms_as_element_x_y_z_spin": ["Si 0.00 0.00 0.00 0.23", "N -0.22 1.65 -0.68 0.07", "N 1.32 -1.02 -0.68 0.07", "N -0.18 -0.10 1.80 0.06", "N -1.56 -0.90 -0.59 0.00"]}, "spin_on_all_atoms_by_element": {"HSE06": {"Al": 0.39, "N": 0.38, "Si": 0.23}, "DD-PBE0": {"Al": 0.39, "N": 0.38, "Si": 0.23}, "r²SCAN": {"Al": 0.38, "N": 0.4, "Si": 0.23}, "PBEsol": {"Al": 0.41, "N": 0.42, "Si": 0.17}, "PBEsol on the mesh": {"Al": 0.39, "N": 0.39, "Si": 0.22}}, "isotopes": {"²⁹Si": {"I": "1/2", "γ/2π_MHz/T": -8.465, "natural_abundance_percent": 4.6832, "tests_on_radicals": {"with s-like spin": {"all_electron_a_in_HSE06_MHz": -416, "VASP's_error_percent": {"HSE06": 1, "r²SCAN": -5, "PBEsol": 2}}, "with pure p spin": {"all_electron_a_in_HSE06_MHz": -145, "VASP's_error_percent": {"HSE06": 3, "r²SCAN": -15, "PBEsol": 8}}, "VASP's_error_in_b_in_HSE06_percent": -1}}, "²⁷Al": {"I": "5/2", "γ/2π_MHz/T": 11.103, "Q_barn": 0.1466, "natural_abundance_percent": 100.0, "tests_on_radicals": {"with s-like spin": {"all_electron_a_in_HSE06_MHz": 640, "VASP's_error_percent": {"HSE06": -1, "r²SCAN": -5, "PBEsol": 0}}, "with pure p spin": {"all_electron_a_in_HSE06_MHz": -118, "VASP's_error_percent": {"HSE06": 4, "r²SCAN": 11, "PBEsol": -4}}, "VASP's_error_in_b_in_HSE06_percent": 0}}, "¹⁴N": {"I": "1", "γ/2π_MHz/T": 3.078, "Q_barn": 0.02044, "natural_abundance_percent": 99.632, "tests_on_radicals": {"with s-like spin": {"all_electron_a_in_HSE06_MHz": 127, "VASP's_error_percent": {"HSE06": 2, "r²SCAN": 13, "PBEsol": 5}}, "with pure p spin": {"all_electron_a_in_HSE06_MHz": 26.2, "VASP's_error_percent": {"HSE06": 6, "r²SCAN": 67, "PBEsol": 22}}, "VASP's_error_in_b_in_HSE06_percent": 3}}}, "about_the_shells": "No symmetry was imposed on the runs. The approximate point group has those of the crystal's operations that keep the nearby atoms within 0.07 Å (0.2 Å in a flexible network, if its bonds match), and the main spins and their couplings within 15%, in HSE06 or on a mesh if one was run. Spins and tensors are averaged over it, since the supercell and its k-point often have less symmetry than the defect. Where they split like nuclei by more than that, the group found is too low. A shell is the nuclei of one element that lie about as far from the defect's middle and whose principal values match within about 5% of the largest, by symmetry or by chance. Its values are their mean, and its place, neighbours and axis are those of one of them. Only the defect's own atoms, those with the most spin and the most strongly coupled are given, and none that lies nearly as close to the defect's image in the next cell. The values are for one frozen structure, whose spin can be gathered on fewer atoms than ESR finds. A real centre that hops or tunnels between like distortions shows their average, and one on another of the host's sites may differ.", "approximate_point_group": "Cs", "shells": [{"nucleus": "²⁹Si", "count": 1, "role": "the defect's own and the one with the most spin in HSE06", "place_Å": "0.00 0.00 0.00", "neighbours": "4 N at 1.80 to 1.89 Å", "spin_on_each_atom": {"HSE06": 0.233, "DD-PBE0": 0.232, "r²SCAN": 0.226, "PBEsol": 0.172, "PBEsol on the mesh": 0.215}, "spin_in_its_sphere_in_HSE06": {"s": 0.012, "p": 0.05, "d": 0.027}, "isotropic_a_MHz": {"HSE06": -110, "DD-PBE0": -109, "r²SCAN": -120, "PBEsol": -111, "PBEsol on the mesh": -112}, "axial_b_MHz": {"HSE06": -21.0, "DD-PBE0": -20.9, "r²SCAN": -20.7, "PBEsol": -14.8, "PBEsol on the mesh": -19.8}, "principal_values_in_HSE06_MHz": [-152, -89.1, -88.9], "axis_of_b_in_HSE06": "0.82 0.47 0.33"}, {"nucleus": "²⁷Al", "count": 1, "place_Å": "-1.73 -1.00 2.43", "from_the_nearest_atom_with_the_most_spin_Å": 3.15, "neighbours": "4 N at 1.88 to 1.90 Å", "spin_on_each_atom": {"HSE06": 0.02, "DD-PBE0": 0.02, "r²SCAN": 0.02, "PBEsol": 0.02, "PBEsol on the mesh": 0.021}, "spin_in_its_sphere_in_HSE06": {"s": 0.007, "p": 0.006, "d": 0.001}, "isotropic_a_MHz": {"HSE06": 69.7, "DD-PBE0": 70.1, "r²SCAN": 71.1, "PBEsol": 72.7, "PBEsol on the mesh": 66.2}, "axial_b_MHz": {"HSE06": 2.53, "DD-PBE0": 2.54, "r²SCAN": 2.48, "PBEsol": 1.85, "PBEsol on the mesh": 2.54}, "principal_values_in_HSE06_MHz": [74.8, 67.3, 67.1], "axis_of_b_in_HSE06": "0.86 0.50 -0.09", "quadrupole_coupling_eQVzz/h_MHz": {"HSE06": -2.06, "DD-PBE0": -2.06, "r²SCAN": -2.06, "PBEsol": -2.31, "PBEsol on the mesh": -2.03}, "η_in_HSE06": 0.67}, {"nucleus": "¹⁴N", "count": 2, "place_Å": "1.32 -1.02 -0.68", "from_the_nearest_atom_with_the_most_spin_Å": 1.8, "neighbours": "1 Si at 1.80 Å and 3 Al at 1.90 to 1.94 Å", "spin_on_each_atom": {"HSE06": 0.073, "DD-PBE0": 0.073, "r²SCAN": 0.073, "PBEsol": 0.06, "PBEsol on the mesh": 0.069}, "spin_in_its_sphere_in_HSE06": {"s": 0.015, "p": 0.028}, "isotropic_a_MHz": {"HSE06": 47.8, "DD-PBE0": 47.8, "r²SCAN": 49.9, "PBEsol": 47.6, "PBEsol on the mesh": 41.7}, "core's_part_of_a_in_HSE06_MHz": -1.31, "axial_b_MHz": {"HSE06": 2.3, "DD-PBE0": 2.31, "r²SCAN": 2.37, "PBEsol": 1.73, "PBEsol on the mesh": 2.18}, "principal_values_in_HSE06_MHz": [52.4, 45.6, 45.4], "axis_of_b_in_HSE06": "0.01 0.83 0.55", "quadrupole_coupling_eQVzz/h_MHz": {"HSE06": 0.92, "DD-PBE0": 0.92, "r²SCAN": 0.92, "PBEsol": 0.93, "PBEsol on the mesh": 0.87}, "η_in_HSE06": 0.4}, {"nucleus": "¹⁴N", "count": 1, "place_Å": "-0.18 -0.10 1.80", "from_the_nearest_atom_with_the_most_spin_Å": 1.81, "neighbours": "1 Si at 1.81 Å and 3 Al at 1.90 to 1.92 Å", "spin_on_each_atom": {"HSE06": 0.056, "DD-PBE0": 0.056, "r²SCAN": 0.055, "PBEsol": 0.046, "PBEsol on the mesh": 0.053}, "spin_in_its_sphere_in_HSE06": {"s": 0.011, "p": 0.015}, "isotropic_a_MHz": {"HSE06": 37.2, "DD-PBE0": 37.2, "r²SCAN": 38.4, "PBEsol": 39.8, "PBEsol on the mesh": 33.3}, "core's_part_of_a_in_HSE06_MHz": -0.42, "axial_b_MHz": {"HSE06": 1.31, "DD-PBE0": 1.31, "r²SCAN": 1.36, "PBEsol": 0.95, "PBEsol on the mesh": 1.28}, "principal_values_in_HSE06_MHz": [39.8, 36.0, 35.8], "axis_of_b_in_HSE06": "-0.64 -0.37 0.67", "quadrupole_coupling_eQVzz/h_MHz": {"HSE06": 1.01, "DD-PBE0": 1.01, "r²SCAN": 1.03, "PBEsol": 1.04, "PBEsol on the mesh": 0.94}, "η_in_HSE06": 0.46}, {"nucleus": "²⁷Al", "count": 2, "place_Å": "1.40 4.40 2.44", "from_the_nearest_atom_with_the_most_spin_Å": 5.22, "neighbours": "4 N at 1.88 to 1.91 Å", "spin_on_each_atom": {"HSE06": 0.009, "DD-PBE0": 0.009, "r²SCAN": 0.009, "PBEsol": 0.01, "PBEsol on the mesh": 0.009}, "spin_in_its_sphere_in_HSE06": {"s": 0.004, "p": 0.002}, "isotropic_a_MHz": {"HSE06": 33.2, "DD-PBE0": 33.4, "r²SCAN": 34.4, "PBEsol": 38.5, "PBEsol on the mesh": 30.3}, "axial_b_MHz": {"HSE06": 1.08, "DD-PBE0": 1.08, "r²SCAN": 1.07, "PBEsol": 0.73, "PBEsol on the mesh": 1.05}, "principal_values_in_HSE06_MHz": [35.4, 32.2, 32.1], "axis_of_b_in_HSE06": "-0.08 1.00 0.04", "quadrupole_coupling_eQVzz/h_MHz": {"HSE06": 2.37, "DD-PBE0": 2.37, "r²SCAN": 2.29, "PBEsol": 2.11, "PBEsol on the mesh": 2.24}, "η_in_HSE06": 0.41}, {"nucleus": "²⁷Al", "count": 2, "place_Å": "1.38 -2.81 -0.06", "from_the_nearest_atom_with_the_most_spin_Å": 3.13, "neighbours": "4 N at 1.87 to 1.90 Å", "spin_on_each_atom": {"HSE06": 0.013, "DD-PBE0": 0.013, "r²SCAN": 0.013, "PBEsol": 0.013, "PBEsol on the mesh": 0.014}, "spin_in_its_sphere_in_HSE06": {"s": 0.003, "p": 0.003, "d": 0.002}, "isotropic_a_MHz": {"PBEsol": 32.4, "PBEsol on the mesh": 24.0}, "axial_b_MHz": {"HSE06": 1.54, "DD-PBE0": 1.54, "r²SCAN": 1.55, "PBEsol": 1.18, "PBEsol on the mesh": 1.5}, "principal_values_in_HSE06_MHz": [29.3, 24.9, 24.5], "axis_of_b_in_HSE06": "0.02 -0.53 0.85", "quadrupole_coupling_eQVzz/h_MHz": {"HSE06": -2.35, "DD-PBE0": -2.36, "r²SCAN": -2.32, "PBEsol": -2.57, "PBEsol on the mesh": -2.3}, "η_in_HSE06": 0.65}, {"nucleus": "¹⁴N", "count": 1, "place_Å": "2.99 1.72 -0.69", "from_the_nearest_atom_with_the_most_spin_Å": 3.52, "neighbours": "4 Al at 1.87 to 1.88 Å", "spin_on_each_atom": {"HSE06": 0.04, "DD-PBE0": 0.04, "r²SCAN": 0.04, "PBEsol": 0.033, "PBEsol on the mesh": 0.039}, "spin_in_its_sphere_in_HSE06": {"s": 0.008, "p": 0.014}, "isotropic_a_MHz": {"HSE06": 24.8, "DD-PBE0": 24.9, "r²SCAN": 26.5, "PBEsol": 25.7, "PBEsol on the mesh": 20.5}, "core's_part_of_a_in_HSE06_MHz": -0.63, "axial_b_MHz": {"HSE06": 1.24, "DD-PBE0": 1.24, "r²SCAN": 1.3, "PBEsol": 0.88, "PBEsol on the mesh": 1.28}, "principal_values_in_HSE06_MHz": [27.3, 23.6, 23.5], "axis_of_b_in_HSE06": "0.74 0.43 -0.51", "quadrupole_coupling_eQVzz/h_MHz": {"HSE06": -0.16, "DD-PBE0": -0.16, "r²SCAN": -0.18, "PBEsol": -0.23, "PBEsol on the mesh": -0.16}, "η_in_HSE06": 0.82}, {"nucleus": "²⁷Al", "count": 2, "place_Å": "1.40 2.48 -0.02", "from_the_nearest_atom_with_the_most_spin_Å": 2.85, "neighbours": "4 N at 1.88 to 1.95 Å", "spin_on_each_atom": {"HSE06": 0.113, "DD-PBE0": 0.113, "r²SCAN": 0.107, "PBEsol": 0.084, "PBEsol on the mesh": 0.106}, "spin_in_its_sphere_in_HSE06": {"s": 0.002, "p": 0.015, "d": 0.013}, "isotropic_a_MHz": {"HSE06": 9.3, "DD-PBE0": 10.0, "r²SCAN": 9.71, "PBEsol": 18.7, "PBEsol on the mesh": 15.4}, "axial_b_MHz": {"PBEsol": 5.88, "PBEsol on the mesh": 7.97}, "principal_values_in_HSE06_MHz": [25.6, 1.25, 1.09], "axis_of_b_in_HSE06": "0.01 0.94 -0.33", "quadrupole_coupling_eQVzz/h_MHz": {"HSE06": -2.75, "DD-PBE0": -2.74, "r²SCAN": -2.65, "PBEsol": -2.91, "PBEsol on the mesh": -2.59}, "η_in_HSE06": 0.38}], "agreement_between_methods": {"about": "Each is against HSE06. The overlap is 1 − Σ|s − s′|/Σ(|s| + |s′|) over all atoms, and is 1 where their spins are the same. The counts and the mean are over the shells above that have a principal value of 5 MHz or more in HSE06, and the mean is of the changes' sizes, in the principal value whose axis lies nearest to that of HSE06's largest. DD-PBE0 has nearly HSE06's share of exact exchange in this host, so their agreement is little test.", "DD-PBE0": {"overlap_of_the_atoms'_spins": 1.0, "shells_with_the_same_sign_of_a": "8 of 8", "same_strongest_shell": true, "mean_change_in_the_largest_principal_value_percent": 1}, "r²SCAN": {"overlap_of_the_atoms'_spins": 0.97, "shells_with_the_same_sign_of_a": "8 of 8", "same_strongest_shell": true, "mean_change_in_the_largest_principal_value_percent": 4}, "PBEsol": {"overlap_of_the_atoms'_spins": 0.83, "shells_with_the_same_sign_of_a": "8 of 8", "same_strongest_shell": true, "mean_change_in_the_largest_principal_value_percent": 9}}, "host_crystal": {"space_group": "P6_3mc", "primitive_cell_Å": ["3.1071 0.0000 0.0000", "-1.5536 2.6908 0.0000", "0.0000 0.0000 4.9789"], "supercell_matrix": [[-4, 0, 0], [1, -2, 2], [2, 5, 0]], "nearest_image_Å": 12.4}, "run_times": ["a rough start in PBEsol or PBEsol+U, an HSE06 relaxation, and the couplings in HSE06 and then in the three other methods, and in PBEsol on a mesh, in VASP (160 atoms): 3,328 s on 16 vCPUs (AMD EPYC)."]}